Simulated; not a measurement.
{"formula": "Rh6CuZn5", "space_group": "Immm", "property": "orbital make-up of the electronic states", "method": {"name": "r²SCAN, with Löwdin's projections of the states", "program": "our DFT code", "known_error": "In our tests on 61 crystals, our DFT code and VASP agreed within 0.05 eV on a centre and 1 point on a share nine times in ten, but another choice of orbitals often changes a share by 10 to 60% of itself, and typically moves a centre by 0.1 eV, or by 0.3 for an early metal's d and 0.7 for a metal's p."}, "notes": ["Our DFT code projects the states on free atoms' orbitals, made orthogonal by Löwdin's method, and our own script averages over energy, so counts and shares are approximate.", "A shell's centre is the mean energy of the middle 80% of its filled states, over all its element's atoms, and its marks are the means around their 10% and 90% points. Its count includes its share of the bonds, so a formally empty shell has one too.", "In our tests against measurement (in arXiv:1505.05245 and arXiv:2007.11150), r²SCAN put the d states of Zn and Cd 1.6 to 3.2 eV too high.", "Energies are from the Fermi level, and states are counted down to −12 eV, or −17 for Zn 3d. A shell may have gaps between its marks, so its centre is a mean and needn't be a level. Weight in a distant band can pull a mark far out, and the centre too.", "Densities of states are of both spins, and are converged to about 5%, except beside narrow peaks and in dips. Those at the Fermi level are averaged over about 0.1 eV, so beside a steep edge they take in its tail.", "The rest of the states lies in shells that aren't named, such as most elements' outer s, or in no orbital, as between the atoms. Most metals' empty p shells aren't projected on, so their neighbours' counts and shares take in part of that weight."], "structure": {"cell": {"a": 4.214, "b": 5.953, "c": 12.639}, "sites": [["Rh", "4g", 0, 0.2484, 0], ["Rh", "8l", 0, 0.2507, 0.3339], ["Cu", "2b", 0, 0.5, 0.5], ["Zn", "2c", 0.5, 0.5, 0], ["Zn", "4i", 0, 0, 0.166], ["Zn", "4j", 0.5, 0, 0.3333]], "relaxed_in": "r²SCAN", "starting_structure": "a calculated one from the Alexandria database"}, "values": {"filled_shells": {"Rh 4d": {"electrons_per_atom": 8.7, "centre_eV": -1.97, "lower_mark_eV": -4.7, "upper_mark_eV": -0.4}, "Cu 3d": {"electrons_per_atom": 9.6, "centre_eV": -2.6, "lower_mark_eV": -3.8, "upper_mark_eV": -1.0}, "Zn 3d": {"electrons_per_atom": 10.0, "centre_eV": -6.7, "lower_mark_eV": -7.1, "upper_mark_eV": -5.7}}, "states_at_the_fermi_level_per_eV_per_atom": 0.82, "mean_states_per_eV_per_atom_in_ranges_from_the_fermi_level": {"−1.5 to 0 eV": 1.44, "−0.3 to 0 eV": 1.19, "0 to 0.3 eV": 0.56, "0 to 1.5 eV": 0.3}, "shares_at_the_fermi_level_percent": {"Rh 4d": 76, "Cu 3d": 10, "Zn 3d": 1, "the rest": 13}, "states_at_the_fermi_level_per_eV_per_atom_of_its_element": {"Rh 4d": 1.24, "Cu 3d": 0.97, "Zn 3d": 0.028}}, "ground_state": {"method": "r²SCAN", "program": "our DFT code", "energy_above_hull_meV_per_atom": 30, "magnetic_order": "none"}, "notes_on_the_results": {"notes": ["Within 1.5 eV of the Fermi level the density of states, per eV and atom and averaged over about 0.1 eV, is highest (1.82) at −0.45 eV. It stays above half of that from −1.93 to −0.03 eV, which reaches beyond those 1.5 eV. Within 1.5 eV of the Fermi level it is lowest (0.13) at +1.00 eV."]}, "run_times": {"this_property": ["Our DFT code, r²SCAN single point with density of states (12 atoms, 9×9×9 k-mesh, 17×17×17 k-mesh for the density of states): 43 s on 16 vCPUs (AMD EPYC)."]}}